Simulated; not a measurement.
{"formula": "Y2Ru5SnB2", "space_group": "P4/mbm", "property": "Bader charges", "method": {"name": "r²SCAN, with Bader's analysis of the density", "program": "our DFT code", "known_error": "In our tests on over 100 crystals, our DFT code's and VASP's mean charges of an element differed by 0.01 e in the median, and by about 0.3 e at most, in perchlorates, where our DFT code's match a calculation with all the electrons."}, "notes": ["Sites are numbered by element in the order of the structure's list, and are given only where an element's atoms differ by 0.05 e or more.", "A Bader charge is not an oxidation state: in a salt it's usually smaller, and in an alloy it also counts how the atoms share the space.", "Our own script averages the atoms' charges, and gives any maximum of the density on a bond between two like atoms of a non-metal or metalloid to those atoms.", "Electrons between the atoms, as in an electride, count as an atom's unless the density has a maximum there.", "The values leave out spin–orbit coupling."], "structure": {"cell": {"a": 9.682, "c": 3.126}, "sites": [["Y", "4g", 0.1762, 0.6762, 0], ["Ru", "2c", 0, 0.5, 0.5], ["Ru", "8j", 0.07, 0.2239, 0.5], ["Sn", "2a", 0, 0, 0], ["B", "4g", 0.3795, 0.8795, 0]], "relaxed_in": "r²SCAN", "starting_structure": "a calculated one from the Alexandria database"}, "values": {"mean_charges_e": {"Y": 1.64, "Ru": -0.56, "Sn": 0.24, "B": -0.37}, "charges_of_unlike_sites_e": {"Ru1": -0.39, "Ru2": -0.6}, "mean_basin_volumes_Å3": {"Y": 13.1, "Ru": 17.3, "Sn": 17.3, "B": 8.3}}, "ground_state": {"method": "r²SCAN", "program": "our DFT code", "energy_above_hull_meV_per_atom": 4, "magnetic_order": "none"}, "run_times": {"this_property": ["Our DFT code, r²SCAN single point with Bader charges (20 atoms, 288 k-points): 26 s on 16 vCPUs (Intel Xeon)."]}}